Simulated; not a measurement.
{"formula": "CuAgGa2", "space_group": "R3m", "property": "optical response and colour of a metal", "method": {"name": "r²SCAN", "program": "dft", "known_error": "In our tests on 21 metals, its reflectance near 633 nm missed the measured one by 4 percentage points in the median, but by 19 to 28 in copper, TiN and AuAl₂, and in an earlier test by 38 in VN."}, "notes": ["The spectrum is that of independent particles, without local fields or spin–orbit coupling. The free electrons' damping isn't calculated, but taken as 0.1 eV. The transitions between bands are smeared by 0.1 eV, and their lifetimes, which would smooth peaks and dips, are left out.", "A reflectance is a flat surface's at normal incidence, and the colour is that of its mirror reflection in daylight. They and ε are means over polarisations. The film is free-standing and has that mean ε, and the sunlight is AM1.5G. The sphere is far smaller than the wavelength, and a value for a range is a mean over photon energy.", "r²SCAN puts the filled d bands of Cu and Ag too high, so any transitions from them begin too low, in a true metal by some tenths of an eV.", "The lowest plasmon is taken as the first energy at which ε₁ rises through zero with an ε₂ under 2, or under 5 if that zero is sharp. The strongest peak of energy loss can lie far higher. Over 8 eV ε₁ often grazes zero, so the plasmon can be many eV wide, and another zero could have counted. Its energy hasn't been tested against measurement."], "structure": {"cell": {"a": 2.898, "c": 25.354}, "sites": [["Cu", "3a", 0, 0, 0], ["Ag", "3a", 0, 0, 0.1653], ["Ga", "3a", 0, 0, 0.4097], ["Ga", "3a", 0, 0, 0.5891]], "relaxed_in": "r²SCAN", "starting_structure": "a calculated one from the Alexandria database"}, "values": {"unscreened_plasma_energy_of_free_electrons_eV": 8.4, "least_unscreened_plasma_energy_over_polarisations_eV": 7.72, "polarisation_of_plasmon_and_onset": "across c", "lowest_plasmon_eV": 12.8, "interband_onset_eV": null, "reflectance_percent": {"450 nm": 74, "550 nm": 76, "633 nm": 76, "650 nm": 76}, "permittivity_at_633_nm": {"ε1": -22, "ε2": 18}, "interband_ε2": {"0.5 eV": 114, "0.75 eV": 66, "1 eV": 45, "1.25 eV": 25, "1.5 eV": 22, "2 eV": 17, "3 eV": 9.8, "5 eV": 5.1}, "plasmonic_quality_−ε1/ε2_at_633_nm": 1.2, "colour_CIELAB": {"L*": 90, "a*": 0, "b*": 1, "C*": 1}, "sunlight_absorbed_by_an_opaque_piece_percent": 19, "daylight_through_a_10_nm_film_percent": 19, "width_of_hyperbolic_range_eV": 0.0, "absorption_of_a_small_sphere_in_water_um2_per_um3": {"400 to 700 nm": 9.6, "700 to 1350 nm": 2.3}, "mean_interband_ε2_from_800_to_2500_nm": 51}, "ground_state": {"method": "r²SCAN", "program": "dft", "energy_above_hull_meV_per_atom": 111, "magnetic_order": "none"}, "notes_on_the_results": {"notes": ["The free electrons' plasma energy is 8.40 eV (8.7 across c and 7.7 along c). The plasmon is given for light polarised across c, where the crystal conducts best. With the transitions between bands, the lowest plasmon lies at 12.80 eV, where that polarisation's ε₁ rises through zero and ε₂, with the free electrons' part, is 0.87.", "For light polarised across c, the ε₂ of the transitions between bands is already over 1 at 0.3 eV, the lowest energy that is looked at, so no onset is given. A clear window, in which it stays under 1 just above the plasmon, is looked for only where the plasmon lies under 5 eV.", "At 633 nm, by axis, ε is −31 + 17i across c and −4.2 + 20i along c. Depending on the polarisation, it reflects 85% across c and 58% along c, a contrast of 27 points.", "The absorption of a small sphere of it in water has no strong, clear peak between 0.5 and 5 eV, but rises to 108 μm² per μm³ by 5 eV. The sphere's plasmon needs ε₁ near −3.5 and a small ε₂."]}, "run_times": {"this_property": ["r²SCAN single point with independent-particle optics (4 atoms, 1,024 k-points, 54 bands, k·p interpolation between the k-points): 59 s on 4 vCPUs (AMD EPYC)."]}}